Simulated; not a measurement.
{"formula": "NbCo6Al5", "space_group": "Cmmm", "property": "relaxed structure and formation energy", "method": {"name": "r²SCAN", "program": "dft", "known_error": "On magnetic metals in our tests, it missed measured formation enthalpies by 0.08 eV per atom and volumes by 2% on average. Its competing phases and elements may have used any of our builds. Put on one zero, their energies agreed within 0.13 meV per atom in nine of ten, but about one magnetic run in fifty ended in another state."}, "notes": ["A learned potential took the relaxation's first steps, and DFT finished it. No distortion of lower symmetry was looked for, except any that an order of spins or orbitals brings, so the crystal may be unstable against one.", "The hull is built from a list of measured and predicted phases of these elements, in the same method. Most of those were relaxed by a learned potential and then loosely by DFT, which in a few left the potential's cell as it was.", "In our tests the cohesive energies of 22 transition metals missed by 0.4 eV per atom on average, and a compound carries its elements' errors in proportion.", "The states at the Fermi level are averaged over about 0.1 eV.", "A label such as Co1 counts that element's sites, in the structure's order.", "The formation energy is relative to bcc Nb, ferromagnetic fcc Co (lower in r²SCAN than its usual form) and fcc Al.", "Our list of phases has no other structure of this formula, so none was compared.", "r²SCAN puts the magnetic metals Cr, Fe and Co too low in energy beside many of their compounds, so one that has been made can seem unstable, most of all where that element is among its competing phases. In our tests, the formation energies of CoSb, Co₂P, Zr₂Co, HfCo₂, FeGe, FeSi and Cr₃Si lay about 0.1 to 0.2 eV per atom above measured ones, but those of Pt's alloys with Cr or Fe (CrPt₃, FePt, FePt₃ and Fe₃Pt) lay about as far below.", "r²SCAN can give a metal moments that are too large, or that the real one lacks, and can choose the wrong order."], "structure": {"cell": {"a": 4.118, "b": 12.365, "c": 5.672}, "sites": [["Nb", "2a", 0, 0, 0], ["Co", "4l", 0, 0.5, 0.2537], ["Co", "8n", 0, 0.1671, 0.2528], ["Al", "2d", 0, 0, 0.5], ["Al", "4i", 0, 0.3303, 0], ["Al", "4j", 0, 0.3333, 0.5]], "relaxed_in": "r²SCAN", "before_relaxation": {"source": "a calculated one from the Alexandria database", "space_group": "Cmmm", "cell": {"a": 4.115, "b": 12.334, "c": 5.774}, "sites": [["Nb", "2a", 0, 0, 0], ["Co", "4l", 0, 0.5, 0.2551], ["Co", "8n", 0, 0.1677, 0.2535], ["Al", "2d", 0, 0, 0.5], ["Al", "4i", 0, 0.331, 0], ["Al", "4j", 0, 0.3339, 0.5]]}}, "values": {"formation_energy_eV_per_atom": -0.472, "energy_above_hull_meV_per_atom": 39, "cohesive_energy_eV_per_atom": 4.87, "band_gap_eV": 0.0, "states_at_fermi_level_per_eV_per_atom": 0.34, "unenhanced_sommerfeld_coefficient_mJ_per_K2_per_mol_of_atoms": 0.8, "density_g_per_cm3": 6.69, "volume_Å3_per_atom": 12.03, "magnetic_order": "antiferromagnetic", "kind_of_order_is_decided_in_this_method": true, "net_moment_μB_per_formula_unit": 0.0, "dimensions_of_bonding": 3, "is_polar": false, "nearest_neighbours_Å": {"Co–Al": 2.48, "Nb–Co": 2.51}, "neighbours": {"Nb": "8 Co (4 at 2.51 and 4 at 2.52 Å) and 6 Al (2 at 2.84 and 4 at 2.94 Å)", "Co1": "6 Al (4 at 2.49 and 2 at 2.54 Å), 2 Nb at 2.51 Å and 6 Co (1 at 2.79, 1 at 2.88 and 4 at 2.92 Å)", "Co2": "7 Al at 2.48 to 2.51 Å, 1 Nb at 2.52 Å and 6 Co at 2.80 to 2.92 Å", "Al1": "8 Co (4 at 2.49 and 4 at 2.50 Å), 2 Nb at 2.84 Å and 4 Al at 2.91 Å", "Al2": "8 Co (2 at 2.48, 4 at 2.51 and 2 at 2.54 Å), 4 Al (2 at 2.84 and 2 at 2.86 Å) and 2 Nb at 2.94 Å", "Al3": "8 Co at 2.49 Å and 6 Al (2 at 2.84 and 4 at 2.91 Å)"}, "lowest_mixture_of_other_formulas": [{"formula": "CoAl", "space_group": "Pm-3m", "share_of_atoms": 0.667, "formation_energy_eV_per_atom": -0.537, "structure_is_from": "the Materials Project"}, {"formula": "Co2NbAl", "space_group": "Fm-3m", "share_of_atoms": 0.333, "formation_energy_eV_per_atom": -0.458, "structure_is_from": "the Materials Project"}], "energy_above_that_mixture_meV_per_atom": 39}, "notes_on_the_results": {"notes": ["The relaxed crystal is itself among the listed phases, one from Alexandria."]}, "run_times": {"relaxation_and_ground_state": ["The learned potential PET-OMat, first guess at the structure, which DFT may not use (12 atoms): 8 s on 4 vCPUs (Intel Xeon).", "r²SCAN single point, 2 runs (12 atoms, spin-polarised): 12 s (72 k-points) and 68 s (576 k-points) on 4 vCPUs (Intel Xeon).", "r²SCAN relaxation, 2 runs (12 atoms, spin-polarised): 47 s (270 k-points, 5 steps) and 1.9 min (576 k-points, 4 steps) on 4 vCPUs (Intel Xeon).", "r²SCAN single point (12 atoms, 320 k-points, light settings): 14 s on 4 vCPUs (AMD EPYC).", "r²SCAN single point, 36 runs (spin-polarised): from 8 s (12 atoms, 320 k-points, light settings) to 55 s (24 atoms, 192 k-points, light settings) on 16 vCPUs (AMD EPYC), summing to 13 min.", "r²SCAN single point, 3 runs (24 atoms, 160 k-points, spin-polarised, light settings): 26 to 90 s each on 16 vCPUs (AMD EPYC), summing to 2.6 min.", "r²SCAN relaxation, 2 runs (spin-polarised): 25 s (12 atoms, 270 k-points, 6 steps) and 38 s (24 atoms, 150 k-points, 5 steps) on 16 vCPUs (AMD EPYC).", "r²SCAN single point with band energies (12 atoms, 576 k-points, bands at 256 k-points, spin-polarised): 43 s on 16 vCPUs (AMD EPYC).", "Together these used 5.1 vCPU-hours."]}}